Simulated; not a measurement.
{"formula": "Zr5Ru4Ag", "space_group": "P4/mmm", "property": "electric field gradients and quadrupole couplings", "method": {"name": "r²SCAN", "program": "dft", "known_error": "In our tests on 74 crystals, 83 quadrupole couplings of various elements lay typically 10% from the measured ones, and within 25% four times in five, though small ones can be far off."}, "caution": "Some of these results are doubtful; see the notes after them.", "structure": {"cell": {"a": 3.247, "c": 16.979}, "sites": [["Zr", "1a", 0, 0, 0], ["Zr", "2g", 0, 0, 0.1931], ["Zr", "2g", 0, 0, 0.3862], ["Ru", "2h", 0.5, 0.5, 0.0963], ["Ru", "2h", 0.5, 0.5, 0.2902], ["Ag", "1d", 0.5, 0.5, 0.5]], "relaxed_in": "r²SCAN", "starting_structure": "a calculated one from the Alexandria database"}, "values": {"sites": null}, "ground_state": {"method": "r²SCAN", "program": "dft", "energy_above_hull_meV_per_atom": 36, "magnetic_order": "none"}, "notes_on_the_results": {"notes": ["The gradients are for atoms at rest. Vzz is the tensor's principal value of largest size, in 10²¹ V/m², and η its asymmetry. C_Q is the size of eQVzz/h, for ¹⁰¹Ru, which has spin 5/2 and Q = +460 mb (Stone, IAEA, INDC(NDS)-0833, 2021). A site's number counts its element's sites in the structure's order. None is given as a value, since a gradient at Ru didn't settle.", "The gradient at Ru1 didn't settle, since its Vzz of about +0.34 changes by 0.12 on a coarser mesh of k-points.", "At Ru2, Vzz = −0.44 along c and η = 0, so ¹⁰¹Ru has C_Q = 4.89 MHz and its highest NQR line at 1.47 MHz. A coarser mesh of k-points changes it by 14%.", "By Löwdin's projections, Ru2's d orbitals hold 7.42 electrons, and dxy + dx²−y² − (dxz + dyz)/2 − dz² is −0.03, with z along the axis of Vzz. These counts move charge from anions to cations, so they compare only between sites with like neighbours, and to about 0.03 electron. A positive imbalance makes Vzz more positive, but uneven p orbitals, which aren't counted, often outweigh it.", "Vzz at other sites: Zr1 −0.46, Zr2 −0.47, Zr3 +0.06, Ag +4.16. Vzz at Zr3 is unsure, since it changes much with the k-points.", "At another element's site that isn't called unsure, a coarser mesh of k-points may change the gradient by up to a quarter, or by 0.04 × 10²¹ V/m² where it is small."]}, "run_times": {"this_property": ["r²SCAN single point with electric field gradients (10 atoms, 2,166 k-points): 17 s on 16 vCPUs (AMD EPYC).", "r²SCAN single point with electric field gradients (10 atoms, 1,024 k-points): 32 s on 4 vCPUs (AMD EPYC).", "r²SCAN single point (10 atoms, 484 k-points): 29 s on 4 vCPUs (AMD EPYC).", "Together these used 8.6 vCPU-minutes."]}}